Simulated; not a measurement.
{"formula": "HfGa2", "space_group": "I4_1/amd", "property": "Bader charges", "method": {"name": "r²SCAN, with Bader's analysis of the density", "program": "our DFT code", "known_error": "In our tests on over 100 crystals, our DFT code's and VASP's mean charges of an element differed by 0.01 e in the median, and by about 0.3 e at most, in perchlorates, where our DFT code's match a calculation with all the electrons."}, "notes": ["Sites are numbered by element in the order of the structure's list, and are given only where an element's atoms differ by 0.05 e or more.", "A Bader charge is not an oxidation state: in a salt it's usually smaller, and in an alloy it also counts how the atoms share the space.", "Our own script averages the atoms' charges, and gives any maximum of the density on a bond between two like atoms of a non-metal or metalloid to those atoms.", "Electrons between the atoms, as in an electride, count as an atom's unless the density has a maximum there.", "The values leave out spin–orbit coupling."], "structure": {"origin_choice": 2, "cell": {"a": 4.032, "c": 25.369}, "sites": [["Hf", "8e", 0, 0.25, 0.2997], ["Ga", "8e", 0, 0.25, 0.1242], ["Ga", "8e", 0, 0.25, 0.7865]], "relaxed_in": "r²SCAN", "starting_structure": "a measured one from the Crystallography Open Database"}, "values": {"mean_charges_e": {"Hf": 1.25, "Ga": -0.63}, "charges_of_unlike_sites_e": {"Ga1": -0.52, "Ga2": -0.73}, "mean_basin_volumes_Å3": {"Hf": 15.2, "Ga": 18.2}}, "ground_state": {"method": "r²SCAN", "program": "our DFT code", "energy_above_hull_meV_per_atom": 0, "magnetic_order": "none"}, "run_times": {"this_property": ["Our DFT code, r²SCAN single point with Bader charges (12 atoms, 576 k-points): 30 s on 4 vCPUs (AMD EPYC)."]}}